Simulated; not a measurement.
{"formula": "MnGa2Br6Cl2", "space_group": "C2/m", "property": "band gap", "method": {"name": "HSE06, without phonons or spin–orbit coupling", "program": "dft"}, "notes": ["Whether the gap is direct is judged in the zone of the magnetic cell, which is twice as large as the crystal's primitive cell and folds its bands.", "Excitations within a partly filled d shell can absorb light far below this gap.", "The remaining notes are on the crystal's structure and ground state.", "r²SCAN+U+rVV10 can choose the wrong magnetic order, or give one to a crystal that really has none."], "caution": "The crystal's structure or ground state is in some doubt; see the notes after the results.", "structure": {"cell": {"a": 13.451, "b": 7.707, "c": 6.289, "beta": 93.3}, "sites": [["Mn", "2a", 0, 0, 0], ["Ga", "4i", 0.1754, 0, 0.6238], ["Br", "4i", 0.1736, 0, 0.2509], ["Br", "8j", 0.0848, 0.2369, 0.7562], ["Cl", "4i", 0.3283, 0, 0.7395]], "relaxed_in": "r²SCAN+U+rVV10 (U = 1.7 eV on Mn)", "starting_structure": "a calculated one from the Open Quantum Materials Database"}, "values": {"band_gap_eV": 4.11, "gap_type": "direct", "least_direct_gap_eV": 4.11, "sizes_of_the_largest_moments_within_atomic_spheres_μB": {"Mn": 4.56}}, "ground_state": {"method": "r²SCAN+U+rVV10", "program": "dft", "energy_above_hull_meV_per_atom": 9, "band_gap_eV": 3.35, "magnetic_order": "antiferromagnetic"}, "notes_on_the_results": {"notes": ["The remaining notes are on the crystal's structure and ground state.", "The crystal's relaxation moved far from the starting structure."], "on_the_method": {"known_error": "We have no test on such salts of divalent manganese, and in our tests on ten ionic halides without moments, to which it gave 4 to 6 eV, HSE06 was 1.1 to 2.6 eV narrower than the measured band gap."}}, "run_times": {"this_property": ["HSE06 single point with band energies (22 atoms, 12 k-points, bands at 4 k-points, spin-polarised): 44 s on 32 vCPUs (Intel Xeon)."]}}